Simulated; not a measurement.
{"series": "Crystals in R-3m with 1 N and 2 X in the primitive cell: Hall coefficients", "what_changes": "the element X, and at times its site or the structure's type", "about": "These values are gathered from the members' own records, and the series may have further members that aren't given here. A pair of members is compared in the methods that have both. The methods disagree on it if two put it in opposite orders, each by more than any stated margin, and it's otherwise too close to tell if one is within that margin. Signs are counted likewise. A percentage is null where the mean size is within the margin. Agreement between methods doesn't show that they're right.", "quantities": [{"quantity": "the mean weak-field Hall coefficient at 295 K, for equal mean free paths, in 1e-10 m³/C", "methods_and_checks": ["Plane-wave PAW DFT, on perfect crystals at zero pressure, some of which may really be disordered, or stable only at another pressure or temperature. The main method is r²SCAN. Every method takes the main one's 0 K lattice. The transport is semiclassical, and the scattering isn't calculated: all states are assumed to have equal paths. The mean is a third of the Hall tensor's trace, and is negative for electrons. Our Hall coefficients missed their lab check, which was fixed beforehand for equal paths. In 15 nonmagnetic compounds at room temperature, two of them silicides and none an aluminide, the main method's differed from the measured ones by a median 59%, with one sign wrong, and 5 of 14 elements' signs were wrong too. For equal times the compounds' differed by 57%, with no sign wrong. With the phonons' own scattering they differed by 39%, with no sign wrong, in the 14 that gave a value. Most of the measurements are of films or were read off figures, and three doubtful ones were left out. Other studies of three of our worst misses, which we looked for only afterwards, differ from those used by up to tenfold and lie nearer to ours, so these figures may overstate our errors up to twofold."], "members": [{"member": "Ca2N (R-3m)", "note": "Dispersion may matter to its structure, and was left out, so any weakly bound layers or chains may lie too far apart. In r²SCAN its ρλ differs 15-fold between directions, so a polycrystal's Hall coefficient can lie far from this mean.", "r²SCAN": -3.05, "PBEsol": -3.08, "LAK": -3.05, "HSE06": -3.04}, {"member": "Sr2N (R-3m)", "note": "Dispersion may matter to its structure, and was left out, so any weakly bound layers or chains may lie too far apart. In r²SCAN its ρλ differs 11-fold between directions, so a polycrystal's Hall coefficient can lie far from this mean.", "r²SCAN": -3.94, "PBEsol": -3.97, "LAK": -3.95, "HSE06": -3.9, "r²SCAN with spin–orbit coupling": -3.94}, {"member": "Ba2N (R-3m)", "note": "Dispersion may matter to its structure, and was left out, so any weakly bound layers or chains may lie too far apart. In r²SCAN its ρλ differs 8.3-fold between directions, so a polycrystal's Hall coefficient can lie far from this mean. In HSE06 it conducts so poorly in some direction that the Hall components with the current or the Hall voltage along it, and so their mean, may be numerically unsure. In LAK the Hall tensor's terms change sharply with energy, which our row of energies may not resolve, so at 295 K it may be 10% off or more.", "r²SCAN": -12.7, "PBEsol": -7.16, "LAK": -9.18, "HSE06": -5.32, "r²SCAN with spin–orbit coupling": -12.7}], "agreement": {"margin": 0.05, "all methods": {"on_each_member's_sign": {"agree": 3, "disagree": 0}, "on_each_pair's_order": {"agree": 3, "disagree": 0}}, "PBEsol against r²SCAN": {"on_each_member's_sign": {"agree": 3, "disagree": 0}, "on_each_pair's_order": {"agree": 3, "disagree": 0}, "mean_difference": 1.83, "mean_absolute_difference_as_percent_of_the_mean_size": 28.4, "mean_absolute_difference_in_changes_between_members_as_percent_of_their_mean_size": 57.7}, "LAK against r²SCAN": {"on_each_member's_sign": {"agree": 3, "disagree": 0}, "on_each_pair's_order": {"agree": 3, "disagree": 0}, "mean_difference": 1.17, "mean_absolute_difference_as_percent_of_the_mean_size": 17.9, "mean_absolute_difference_in_changes_between_members_as_percent_of_their_mean_size": 36.6}, "HSE06 against r²SCAN": {"on_each_member's_sign": {"agree": 3, "disagree": 0}, "on_each_pair's_order": {"agree": 3, "disagree": 0}, "mean_difference": 2.48, "mean_absolute_difference_as_percent_of_the_mean_size": 37.7, "mean_absolute_difference_in_changes_between_members_as_percent_of_their_mean_size": 76.4}, "r²SCAN with spin–orbit coupling against r²SCAN": {"on_each_member's_sign": {"agree": 2, "disagree": 0}, "on_each_pair's_order": {"agree": 1, "disagree": 0}, "mean_difference": 0.0, "mean_absolute_difference_as_percent_of_the_mean_size": 0.0, "mean_absolute_difference_in_changes_between_members_as_percent_of_their_mean_size": 0.0}}}, {"quantity": "the mean weak-field Hall coefficient at 295 K, for equal relaxation times, in 1e-10 m³/C", "methods_and_checks": ["Plane-wave PAW DFT, on perfect crystals at zero pressure, some of which may really be disordered, or stable only at another pressure or temperature. The main method is r²SCAN. Every method takes the main one's 0 K lattice. The transport is semiclassical, and the scattering isn't calculated: all states are assumed to have equal times. The mean is a third of the Hall tensor's trace, and is negative for electrons. Our Hall coefficients missed their lab check, which was fixed beforehand for equal paths. In 15 nonmagnetic compounds at room temperature, two of them silicides and none an aluminide, the main method's differed from the measured ones by a median 59%, with one sign wrong, and 5 of 14 elements' signs were wrong too. For equal times the compounds' differed by 57%, with no sign wrong. With the phonons' own scattering they differed by 39%, with no sign wrong, in the 14 that gave a value. Most of the measurements are of films or were read off figures, and three doubtful ones were left out. Other studies of three of our worst misses, which we looked for only afterwards, differ from those used by up to tenfold and lie nearer to ours, so these figures may overstate our errors up to twofold."], "members": [{"member": "Ca2N (R-3m)", "note": "Dispersion may matter to its structure, and was left out, so any weakly bound layers or chains may lie too far apart. In r²SCAN its ρλ differs 15-fold between directions, so a polycrystal's Hall coefficient can lie far from this mean.", "r²SCAN": -6.91, "PBEsol": -6.92, "LAK": -7.05, "HSE06": -7.11}, {"member": "Sr2N (R-3m)", "note": "Dispersion may matter to its structure, and was left out, so any weakly bound layers or chains may lie too far apart. In r²SCAN its ρλ differs 11-fold between directions, so a polycrystal's Hall coefficient can lie far from this mean.", "r²SCAN": -7.53, "PBEsol": -7.52, "LAK": -7.77, "HSE06": -7.04, "r²SCAN with spin–orbit coupling": -7.53}, {"member": "Ba2N (R-3m)", "note": "Dispersion may matter to its structure, and was left out, so any weakly bound layers or chains may lie too far apart. In r²SCAN its ρλ differs 8.3-fold between directions, so a polycrystal's Hall coefficient can lie far from this mean. In HSE06 it conducts so poorly in some direction that the Hall components with the current or the Hall voltage along it, and so their mean, may be numerically unsure. In LAK the Hall tensor's terms change sharply with energy, which our row of energies may not resolve, so at 295 K it may be 10% off or more.", "r²SCAN": -9.66, "PBEsol": -7.98, "LAK": -12.2, "HSE06": -15.5, "r²SCAN with spin–orbit coupling": -9.67}], "agreement": {"margin": 0.05, "all methods": {"on_each_member's_sign": {"agree": 3, "disagree": 0}, "on_each_pair's_order": {"agree": 2, "disagree": 1}}, "PBEsol against r²SCAN": {"on_each_member's_sign": {"agree": 3, "disagree": 0}, "on_each_pair's_order": {"agree": 3, "disagree": 0}, "mean_difference": 0.56, "mean_absolute_difference_as_percent_of_the_mean_size": 7.1, "mean_absolute_difference_in_changes_between_members_as_percent_of_their_mean_size": 61.5}, "LAK against r²SCAN": {"on_each_member's_sign": {"agree": 3, "disagree": 0}, "on_each_pair's_order": {"agree": 3, "disagree": 0}, "mean_difference": -0.973, "mean_absolute_difference_as_percent_of_the_mean_size": 12.1, "mean_absolute_difference_in_changes_between_members_as_percent_of_their_mean_size": 87.3}, "HSE06 against r²SCAN": {"on_each_member's_sign": {"agree": 3, "disagree": 0}, "on_each_pair's_order": {"agree": 2, "disagree": 1}, "mean_difference": -1.85, "mean_absolute_difference_as_percent_of_the_mean_size": 27.1, "mean_absolute_difference_in_changes_between_members_as_percent_of_their_mean_size": 230.2}, "r²SCAN with spin–orbit coupling against r²SCAN": {"on_each_member's_sign": {"agree": 2, "disagree": 0}, "on_each_pair's_order": {"agree": 1, "disagree": 0}, "mean_difference": -0.005, "mean_absolute_difference_as_percent_of_the_mean_size": 0.1, "mean_absolute_difference_in_changes_between_members_as_percent_of_their_mean_size": 0.5}}}, {"quantity": "the mean weak-field Hall coefficient at 295 K, for the phonons' own scattering, in 1e-10 m³/C", "methods_and_checks": ["Plane-wave PAW DFT, on perfect crystals at zero pressure, some of which may really be disordered, or stable only at another pressure or temperature. The main method is r²SCAN. The linearised Boltzmann equation was solved at 295 K, at each functional's own 0 K lattice and without spin–orbit coupling, with harmonic phonons and their couplings from density-functional perturbation theory. It leaves out thermal expansion, anharmonicity, defects and all other scattering. The mean is a third of the Hall tensor's trace, and is negative for electrons. Our Hall coefficients missed their lab check, which was fixed beforehand for equal paths. In 15 nonmagnetic compounds at room temperature, two of them silicides and none an aluminide, the main method's differed from the measured ones by a median 59%, with one sign wrong, and 5 of 14 elements' signs were wrong too. For equal times the compounds' differed by 57%, with no sign wrong. With the phonons' own scattering they differed by 39%, with no sign wrong, in the 14 that gave a value. Most of the measurements are of films or were read off figures, and three doubtful ones were left out. Other studies of three of our worst misses, which we looked for only afterwards, differ from those used by up to tenfold and lie nearer to ours, so these figures may overstate our errors up to twofold."], "members": [{"member": "Ca2N (R-3m)", "note": "Dispersion may matter to its structure, and was left out, so any weakly bound layers or chains may lie too far apart. In r²SCAN its ρλ differs 15-fold between directions, so a polycrystal's Hall coefficient can lie far from this mean.", "r²SCAN": -9.07, "PBEsol": -8.15, "RPBE": -9.65}, {"member": "Sr2N (R-3m)", "note": "Dispersion may matter to its structure, and was left out, so any weakly bound layers or chains may lie too far apart. In r²SCAN its ρλ differs 11-fold between directions, so a polycrystal's Hall coefficient can lie far from this mean.", "r²SCAN": -7.42, "PBEsol": -7.37, "RPBE": -7.95}, {"member": "Ba2N (R-3m)", "note": "Dispersion may matter to its structure, and was left out, so any weakly bound layers or chains may lie too far apart. In r²SCAN its ρλ differs 8.3-fold between directions, so a polycrystal's Hall coefficient can lie far from this mean. In HSE06 it conducts so poorly in some direction that the Hall components with the current or the Hall voltage along it, and so their mean, may be numerically unsure.", "r²SCAN": -24.6, "PBEsol": -8.61, "RPBE": -31.4}], "agreement": {"margin": 0.05, "all methods": {"on_each_member's_sign": {"agree": 3, "disagree": 0}, "on_each_pair's_order": {"agree": 3, "disagree": 0}}, "PBEsol against r²SCAN": {"on_each_member's_sign": {"agree": 3, "disagree": 0}, "on_each_pair's_order": {"agree": 3, "disagree": 0}, "mean_difference": 5.65, "mean_absolute_difference_as_percent_of_the_mean_size": 41.3, "mean_absolute_difference_in_changes_between_members_as_percent_of_their_mean_size": 92.8}, "RPBE against r²SCAN": {"on_each_member's_sign": {"agree": 3, "disagree": 0}, "on_each_pair's_order": {"agree": 3, "disagree": 0}, "mean_difference": -2.64, "mean_absolute_difference_as_percent_of_the_mean_size": 19.3, "mean_absolute_difference_in_changes_between_members_as_percent_of_their_mean_size": 36.5}}}, {"quantity": "the transverse magnetoresistance at 295 K, in 10 T and for a path of 10 nm, in %", "methods_and_checks": ["Plane-wave PAW DFT, on perfect crystals at zero pressure, some of which may really be disordered, or stable only at another pressure or temperature. The main method is r²SCAN. Every method takes the main one's 0 K lattice. The transport is semiclassical, and the scattering isn't calculated: all states are assumed to have equal paths. It's a mean over three axes at right angles, and has no lab check."], "members": [{"member": "Ca2N (R-3m)", "note": "Dispersion may matter to its structure, and was left out, so any weakly bound layers or chains may lie too far apart.", "r²SCAN": 0.16, "PBEsol": 0.16, "LAK": 0.16, "HSE06": 0.16}, {"member": "Sr2N (R-3m)", "note": "Dispersion may matter to its structure, and was left out, so any weakly bound layers or chains may lie too far apart.", "r²SCAN": 0.2, "PBEsol": 0.2, "LAK": 0.2, "HSE06": 0.19, "r²SCAN with spin–orbit coupling": 0.2}, {"member": "Ba2N (R-3m)", "note": "Dispersion may matter to its structure, and was left out, so any weakly bound layers or chains may lie too far apart.", "r²SCAN": 0.65, "PBEsol": 0.56, "LAK": 0.56, "HSE06": 0.36, "r²SCAN with spin–orbit coupling": 0.66}], "agreement": {"margin": 0.01, "all methods": {"on_each_member's_sign": {"agree": 3, "disagree": 0}, "on_each_pair's_order": {"agree": 3, "disagree": 0}}, "PBEsol against r²SCAN": {"on_each_member's_sign": {"agree": 3, "disagree": 0}, "on_each_pair's_order": {"agree": 3, "disagree": 0}, "mean_difference": -0.03, "mean_absolute_difference_as_percent_of_the_mean_size": 8.9, "mean_absolute_difference_in_changes_between_members_as_percent_of_their_mean_size": 18.4}, "LAK against r²SCAN": {"on_each_member's_sign": {"agree": 3, "disagree": 0}, "on_each_pair's_order": {"agree": 3, "disagree": 0}, "mean_difference": -0.03, "mean_absolute_difference_as_percent_of_the_mean_size": 8.9, "mean_absolute_difference_in_changes_between_members_as_percent_of_their_mean_size": 18.4}, "HSE06 against r²SCAN": {"on_each_member's_sign": {"agree": 3, "disagree": 0}, "on_each_pair's_order": {"agree": 3, "disagree": 0}, "mean_difference": -0.1, "mean_absolute_difference_as_percent_of_the_mean_size": 29.7, "mean_absolute_difference_in_changes_between_members_as_percent_of_their_mean_size": 59.2}, "r²SCAN with spin–orbit coupling against r²SCAN": {"on_each_member's_sign": {"agree": 2, "disagree": 0}, "on_each_pair's_order": {"agree": 1, "disagree": 0}, "mean_difference": 0.005, "mean_absolute_difference_as_percent_of_the_mean_size": 1.2, "mean_absolute_difference_in_changes_between_members_as_percent_of_their_mean_size": 2.2}}}]}